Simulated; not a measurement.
{"formula": "Zr5Ge3", "space_group": "P6_3/mcm", "property": "lattice thermal conductivity", "of": {"temperature_K": 600}, "method": {"name": "the phonons' Boltzmann equation with three-phonon, four-phonon and isotope scattering but none by electrons, and wave-like tunnelling between branches, on forces from r²SCAN", "program": "The DFT code, phono3py 4.13 and FourPhonon 1.3, with our own scripts for the force constants", "known_error": "In our test on six metals, against the lattice's part in published calculations that have the electrons' scattering, three came within 15% and three were about 2 to 4 times too high, and four carbides and nitrides that we checked for their high values were 4 to 9 times too high."}, "notes": ["The conductivity is a mean over directions, for the perfect lattice as it is at 0 K, whether or not that survives to this temperature.", "The force constants were fitted to the forces in 54 randomly displaced supercells, without the long-range forces of Born charges, which need a gap.", "In r²SCAN the crystal has no gap, or one of under 0.1 eV. Heat that electrons carry, which is most of a good metal's, is left out, and so is their scattering of phonons. In our test, InAs, InSb and black phosphorus, whose calculated gaps are under 0.1 eV, came within 13% of their measured conductivities. Cu, TiC and θ-TaN came within 15% of the lattice's part in published calculations that have that scattering, but W was 4 times as high. Al was about 2 to 3.5 times as high as published even without it.", "The strongest bonds set the cubic forces' share, which says little of a loosely held atom.", "The carriers' medians are weighted by the heat that each mode carries, and that of the free path needn't be the product of the other two. These medians follow whichever modes still carry the heat, so more scattering can raise them.", "Branches are counted from the lowest at each wavevector.", "The phonons' mesh has 441 wavevectors, and a listed mode's share of the heat is that of all its equivalent wavevectors together. The modes nearest Γ also stand for the longer waves that the mesh misses, so their shares, and those of the lowest frequencies, depend on the mesh.", "Tunnelling between branches is in the conductivity, and is left out of the shares of the heat and of the medians. Tunnelling isn't calculated again for any figure in grains, with one isotope or without four-phonon scattering.", "The grains' walls are taken to scatter every phonon.", "The heat capacity and the diffusivity too are the vibrations' alone.", "The supercells' electrons are smeared by 0.2 eV, which weakens any anomaly that comes from the Fermi surface.", "Wavevectors q are in the reciprocal axes of the conventional cell."], "caution": "Some of these results are doubtful; see the notes after them.", "values": {"conductivity_W_per_m_K": 6.0, "conductivity_by_axis_W_per_m_K": {"a": 5.1, "b": 5.1, "c": 7.8}, "isotopically_pure_conductivity_W_per_m_K": 6.4, "conductivity_in_100_nm_grains_W_per_m_K": 4.5, "lattice_thermal_diffusivity_mm2_per_s": 2.9, "isochoric_heat_capacity_MJ_per_m3_K": 2.05, "heat_carriers": {"median_free_path_nm": 21, "median_speed_km_per_s": 2.7, "median_lifetime_ps": 8.4, "percent_of_heat_capacity_that_carries_half_the_heat": 2.2}, "frequency_below_which_heat_is_carried_cm-1": {"50%": 81, "90%": 184}, "percent_of_heat_by_frequency_cm-1": {"0 to 25": 6, "25 to 50": 17, "50 to 75": 21, "75 to 100": 16, "100 to 125": 13, "125 to 150": 8, "150 to 175": 6, "175 to 200": 5, "200 to 225": 4, "over 225": 3}, "percent_of_heat_by_branch": {"1": 18, "2": 18, "3": 24, "4": 2, "5": 2, "6": 3, "7 to 48": 33}, "modes_that_carry_the_most_heat": [{"branch": 3, "at": "q = (1/7, 0, 0)", "equivalent_wavevectors": 6, "frequency_cm-1": 40, "speed_km_per_s": 5.7, "lifetime_ps": 27, "percent_of_heat": 5.0}, {"branch": 3, "at": "q = (1/7, 0, 1/9)", "equivalent_wavevectors": 12, "frequency_cm-1": 52, "speed_km_per_s": 5.2, "lifetime_ps": 17, "percent_of_heat": 4.5}, {"branch": 1, "at": "q = (1/7, 0, 0)", "equivalent_wavevectors": 6, "frequency_cm-1": 22, "speed_km_per_s": 3.1, "lifetime_ps": 47, "percent_of_heat": 2.5}, {"branch": 3, "at": "q = (1/7, 1/7, 1/9)", "equivalent_wavevectors": 12, "frequency_cm-1": 74, "speed_km_per_s": 4.8, "lifetime_ps": 14, "percent_of_heat": 2.5}, {"branch": 1, "at": "q = (1/7, 0, 1/9)", "equivalent_wavevectors": 12, "frequency_cm-1": 30, "speed_km_per_s": 3.2, "lifetime_ps": 24, "percent_of_heat": 2.3}, {"branch": 2, "at": "q = (1/7, 0, 0)", "equivalent_wavevectors": 6, "frequency_cm-1": 22, "speed_km_per_s": 3.3, "lifetime_ps": 36, "percent_of_heat": 2.1}, {"branch": 2, "at": "q = (1/7, 0, 1/9)", "equivalent_wavevectors": 12, "frequency_cm-1": 35, "speed_km_per_s": 3.6, "lifetime_ps": 17, "percent_of_heat": 2.1}, {"branch": 3, "at": "q = (1/7, 1/7, 0)", "equivalent_wavevectors": 6, "frequency_cm-1": 68, "speed_km_per_s": 5.2, "lifetime_ps": 15, "percent_of_heat": 1.7}], "heat_capacity_weighted_anharmonic_linewidth_percent_of_frequency": 0.7, "cubic_forces_at_classical_thermal_displacements_percent_of_harmonic": 18, "four_phonon_percent_of_heat_carrying_phonons_scattering": 11, "tunnelling_percent_of_conductivity": 5}, "structure": {"cell": {"a": 8.085, "c": 5.613}, "sites": [["Zr", "4d", "1/3", "2/3", 0], ["Zr", "6g", 0.2541, 0, 0.25], ["Ge", "6g", 0.6126, 0, 0.25]], "relaxed_in": "r²SCAN", "starting_structure": "a calculated one from the Materials Project"}, "ground_state": {"method": "r²SCAN", "program": "dft", "energy_above_hull_meV_per_atom": 0, "magnetic_order": "none"}, "notes_on_the_results": {"notes": ["Its phonons live so long that scattering by electrons, which is left out, may well dominate. So the conductivity may be several times too high, and fall too fast with temperature.", "The conductivity would be 15% higher without four-phonon scattering, and 1% lower in the relaxation-time approximation.", "Our own correction for the longest sound waves, which phono3py's mesh samples poorly, gives 9% of the conductivity.", "A separate calculation of its harmonic spectrum, by frozen waves, found no imaginary mode at its own wavevectors."]}, "run_times": {"this_property": ["Drawing of randomly displaced supercells: 1 s on 4 vCPUs (Intel Xeon).", "r²SCAN single point, 58 runs: from 23 s (48 atoms, 18 k-points) to 8.8 min (80 atoms, 36 k-points) on 16 vCPUs, summing to 1.9 h.", "phono3py and FourPhonon, phonon Boltzmann transport with three-phonon scattering and randomly sampled four-phonon processes, after a fit of force constants to given forces (16 atoms, 441 three-phonon q-points): 1.9 min on 16 vCPUs (Intel Xeon).", "Together these used 30 vCPU-hours."]}}